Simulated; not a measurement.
{"formula": "RhAuAl2", "space_group": "Amm2", "property": "relaxed structure and formation energy", "method": {"name": "r²SCAN", "program": "dft", "known_error": "On alloys and other crystals with few anions or none in our tests, it missed measured formation enthalpies by 0.05 eV per atom and volumes by 1.5% on average. Its competing phases and elements may have used any of our builds. Put on one zero, their energies agreed within 0.13 meV per atom in nine of ten, but about one magnetic run in fifty ended in another state."}, "notes": ["A learned potential took the relaxation's first steps, and DFT finished it. No distortion of lower symmetry was looked for, except any that an order of spins or orbitals brings, so the crystal may be unstable against one.", "The values with spin–orbit coupling rest on a further run, with no atom moved. All the others leave it out.", "The hull is built from a list of measured and predicted phases of these elements, in the same method. Most of those were relaxed by a learned potential and then loosely by DFT, which in a few left the potential's cell as it was.", "In our tests the cohesive energies of 22 transition metals missed by 0.4 eV per atom on average, and a compound carries its elements' errors in proportion.", "The states at the Fermi level are averaged over about 0.1 eV.", "A label such as Al1 counts that element's sites, in the structure's order.", "The formation energy is relative to fcc Rh, fcc Au and fcc Al.", "Our list of phases has no other structure of this formula, so none was compared."], "values": {"formation_energy_eV_per_atom": -0.704, "energy_above_hull_meV_per_atom": 84, "cohesive_energy_eV_per_atom": 4.72, "band_gap_eV": 0.0, "states_at_fermi_level_per_eV_per_atom": 0.35, "unenhanced_sommerfeld_coefficient_mJ_per_K2_per_mol_of_atoms": 0.82, "density_g_per_cm3": 9.59, "volume_Å3_per_atom": 15.31, "magnetic_order": "none", "formation_energy_with_spin_orbit_eV_per_atom": -0.713, "band_gap_with_spin_orbit_eV": 0.0, "states_at_fermi_level_with_spin_orbit_per_eV_per_atom": 0.36, "dimensions_of_bonding": 3, "is_polar": true, "nearest_neighbours_Å": {"Rh–Al": 2.56, "Au–Al": 2.67}, "neighbours": {"Rh": "8 Al (4 at 2.56 and 4 at 2.60 Å) and 4 Rh (2 at 2.91 and 2 at 3.05 Å)", "Au": "6 Al (2 at 2.67 and 4 at 2.70 Å) and 4 Au (2 at 2.91 and 2 at 3.05 Å)", "Al1": "4 Rh at 2.60 Å, 2 Au at 2.67 Å and 5 Al (2 at 2.91, 1 at 2.99 and 2 at 3.05 Å)", "Al2": "4 Rh at 2.56 Å, 4 Au at 2.70 Å and 5 Al (2 at 2.91, 1 at 2.99 and 2 at 3.05 Å)"}, "shortest_distances_of_other_pairs_Å": {"Rh–Au": 3.15}, "lowest_mixture_of_other_formulas": [{"formula": "RhAl", "space_group": "Pm-3m", "share_of_atoms": 0.5, "formation_energy_eV_per_atom": -1.167, "structure_is_from": "the Materials Project"}, {"formula": "Au7Al4", "space_group": "P2_1/m", "share_of_atoms": 0.275, "formation_energy_eV_per_atom": -0.349, "structure_is_from": "our own calculations"}, {"formula": "AuAl2", "space_group": "Fm-3m", "share_of_atoms": 0.225, "formation_energy_eV_per_atom": -0.483, "structure_is_from": "the Materials Project"}], "energy_above_that_mixture_meV_per_atom": 84}, "structure": {"cell": {"a": 2.907, "b": 3.048, "c": 13.826}, "sites": [["Rh", "2a", 0, 0, 0], ["Au", "2a", 0, 0, 0.2277], ["Al", "2b", 0.5, 0, 0.3899], ["Al", "2b", 0.5, 0, 0.6059]], "relaxed_in": "r²SCAN", "before_relaxation": {"source": "a calculated one from the Alexandria database", "space_group": "Amm2", "cell": {"a": 2.947, "b": 3.066, "c": 13.882}, "sites": [["Rh", "2a", 0, 0, 0], ["Au", "2a", 0, 0, 0.2287], ["Al", "2b", 0.5, 0, 0.3897], ["Al", "2b", 0.5, 0, 0.6065]]}}, "notes_on_the_results": {"notes": ["No lower state came from starting with parallel or opposed spins."]}, "run_times": {"relaxation_and_ground_state": ["The learned potential PET-MAD, first guess at the structure, which DFT may not use (4 atoms): 12 s on 4 vCPUs (Intel Xeon).", "r²SCAN single point, 10 runs: from 8 s (4 atoms, 560 k-points, light settings) to 28 s (8 atoms, 280 k-points, spin-polarised, light settings) on 4 vCPUs (Intel Xeon), summing to 2.5 min.", "r²SCAN relaxation (4 atoms, 640 k-points, 5 steps): 16 s on 4 vCPUs (Intel Xeon).", "r²SCAN relaxation (4 atoms, 3,648 k-points, 7 steps): 57 s on 16 vCPUs (Intel Xeon).", "r²SCAN single point with band energies (4 atoms, 720 k-points, bands at 586 k-points): 29 s on 4 vCPUs (Intel Xeon).", "r²SCAN single point with density of states (4 atoms, 2,500 k-points): 25 s on 4 vCPUs (Intel Xeon).", "r²SCAN+SOC single point with density of states (4 atoms, 2,500 k-points): 23 s on 16 vCPUs (AMD EPYC).", "Together these used 37 vCPU-minutes."]}}